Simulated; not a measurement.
{"film": "amorphous In–Ga–Zn oxide (In:Ga:Zn = 1:1:4)", "defect": "one H in an oxygen vacancy", "method": "Plane-wave PAW DFT in VASP 6.6.1, with the potentials In_d, Ga_d_GW, Zn, O and H, at 450 eV, in a periodic amorphous cell of about 72 metal atoms, made self-consistent at the one k-point (¼, ¼, ¼). Each run begins with a rough one in PBEsol, which in a charged cell gives a BRMIX warning, as it starts from neutral atoms. Every run is a single point at a structure that r²SCAN relaxed in our DFT code, in a cell that a learned potential had quenched. A defect's structure is a minimum from a search about one site. It needn't be the lowest there, nor its charge the stable one. The cell has one defect for about 100 O, and a uniform background cancels any charge. Its O are matched to the perfect film's by the least movement, which also names any vacant site, and a distance from the defect is from the nearest of that site and its H. r²SCAN and LAK are meta-GGAs, and HSE06 is a screened hybrid. A shift is a core electron's binding energy, as XPS sees it, less its element's mean in the perfect cell. An initial-state shift has no hole, and is that of the depth of r²SCAN's 1s level, for the metals too. A shift with the hole comes from the cost in total energy of taking an electron from one atom's O 1s, In 3d, Ga 2p or Zn 2p shell and out of the cell, while the valence electrons relax, without spin, and the atoms and the other core electrons are held. That cost less the 1s level's depth is set against its mean over eight O, or two atoms of that metal, drawn at random from the perfect cell, and the difference is added to the initial-state shift. A defect's cell is aligned with the perfect one on the levels of the half of the atoms that lie furthest from the defect. The atoms described are any hydroxyl's O, the nearest metal to any H on metal and, where electrons are trapped, the nearby metal or pair of metals whose spheres gain most s electrons in r²SCAN. Beside an H, those must also match the metals that hold the electrons in our DFT code. If that leaves no O or no metal, the most changed one is added, which is that within 4 Å whose 1s level the defect moves most, up or down. In, Ga and Zn count as bonded to O within 2.65, 2.35 and 2.5 Å, and to H within 2.45, 2.2 and 2.25, and H to O within 1.3.", "film's_making": "The film is modelled by 6 cubic, periodic and stoichiometric cells of 156 atoms, with no surface and no hydrogen of their own. A learned potential cooled each from a melt, at 10 K/ps from 1,900 to 700 K, at no pressure. 2 more of this film's cells were dropped for beginning to crystallise. r²SCAN relaxed the cells to zero pressure, though a cube keeps a shear stress of about 1 GPa, and aged them: it put a vacancy (neutral, and +2) or a proton at each O, or a hydride beside each metal atom, relaxed, undid that and relaxed again, and kept any form that was over 0.04 eV lower with no O–O or metal–metal bond. A wider search can still find lower ones. A sputtered or ALD film isn't made so, and its structure may differ.", "known_errors": "An initial-state shift can have the wrong sign beside a defect: in our first 450 or so defects, r²SCAN's hole added 0.4 to 1.0 eV at a hydroxyl, and took 0.3 to 1.0 eV from a metal with trapped electrons, 0.2 ± 0.1 from a hydride's metal and 0.1 ± 0.2 from an O beside a vacancy. Beside a charged defect that was alone, with no free carriers, the shifts would be roughly 0.2 eV higher for each positive charge and lower for each negative one, which can be 100% of them, and that isn't added. The few drawn atoms leave the zero of the shifts with a hole unsure by about 0.04 eV, or 8% of a shift of 0.5 eV. In five defects' cells, a cutoff of 600 eV or four k-points moved r²SCAN's shifts by at most 0.01 eV, or 2% of their mean size. Between gases, such shifts were within about 5% of those of PySCF with all electrons, though each metal had only two or three gases. No larger cell was tried, and no second code has repeated a film.", "lab_check": "Against hydroxyls' measured O 1s shifts in eight crystalline hydroxides and oxyhydroxides, r²SCAN's were 14% (0.16 eV) off on average, mostly too small, which passes our bar of 25%. LAK's and HSE06's were 12% off. In amorphous InGaZnO₄, ZnGa₂O₄ and ZnAl₂O₄, seven separations of O 1s from a metal's line, less the same in that metal's own oxide, were 92% (0.23 eV) off in r²SCAN, which misses that bar, though the sources themselves scatter by 0.1 to 0.3 eV. The shifts of metal–metal bonds in GaSe and InSe had the right sign and were 33% too small, but are too few for a test. No shift at a vacancy or a hydride was checked.", "series": "XPS shifts: single H atoms in oxygen vacancies in amorphous In–Ga–Zn oxide (In:Ga:Zn = 1:1:4)", "cell": {"name": "cell 3, site 145, from a later search", "atoms_with_no_defect": "In12 Ga12 Zn48 O84", "side_Å": 12.46, "film's_density_g/cm³": 5.7}, "charge": "−1", "hydrogen_is": "H on metal", "metals_about_the_vacant_site_in_the_perfect_film": "GaZn2", "atoms_within_4_Å_of_the_defect_or_described_below,_by_their_numbers_in_this_cell,_xyz_in_Å": "the vacant site: -1.63 0.52 -1.23; H 155: 0.00 0.00 0.00; Ga 12: -3.13 0.39 -1.37; Zn 68: -1.03 1.22 -2.58; Zn 27: -0.91 1.33 0.37; Zn 46: 0.29 -0.85 1.66; Zn 58: 1.82 -1.40 -0.85; O 153: 0.66 -2.36 0.40; Zn 35: 2.05 1.48 0.41; O 92: -1.35 0.26 2.20; O 89: 0.48 2.65 0.29; O 111: 2.46 0.35 -1.28; O 77: -3.86 -0.43 0.22; O 138: 2.28 -0.05 1.68; O 112: -2.57 2.44 0.80; O 86: -4.23 1.92 -1.60; O 116: -3.98 -0.76 -2.63; O 73: 0.54 2.42 -2.53; O 141: 0.11 0.09 -3.85; Ga 18: -3.39 3.28 -0.65; Zn 63: -3.25 0.25 -4.15; Zn 49: -2.85 -2.39 -2.39; Zn 48: -3.23 0.74 1.74; O 106: -2.01 1.76 -4.39; Zn 42: -0.82 -3.52 -0.05; O 134: -2.59 -2.92 -0.65; Zn 52: 1.84 0.85 -3.14; O 79: 1.60 -2.39 -2.55; O 117: -2.18 4.31 -1.56; O 154: 0.93 -2.02 3.25; Zn 66: 0.23 -1.82 -3.89", "about_this_form": ["A wider search in r²SCAN has since found a lower form at this site and charge.", "In r²SCAN this form's highest filled level lies over the conduction edge or within 0.3 eV of it, so in a larger cell the band may take its electrons.", "Its H is bonded as at charge +1, and metals nearby trap the two further electrons. Except in Ga-rich films with no In, such forms nearly always lie over their site's form at +1 in HSE06, even with the Fermi level at the conduction edge."], "atoms": [{"line": "O 1s of atom 92", "is": "the most changed O within 4 Å", "neighbours_(and_how_many_O_each_metal_has)": "Zn at 1.97 Å (4 O), Zn at 2.00 Å (4 O), Zn at 2.05 Å (4 O), Zn at 2.16 Å (3 O)", "from_the_defect_Å": 2.59, "in_the_perfect_film": "Zn at 1.97 Å (4 O), Zn at 2.04 Å (4 O), Zn at 2.04 Å (4 O), Zn at 2.07 Å (4 O)", "moved_from_there_Å": 0.2, "initial-state_shift_in_r²SCAN_eV": -0.16, "of_which_the_change_from_the_perfect_film_eV": -0.57, "shift_with_the_hole_eV": {"r²SCAN": -0.53, "LAK": -0.54, "HSE06": -0.57}}, {"line": "Zn 2p of atom 27", "is": "the nearest metal to an H on metal", "neighbours": "O at 1.91, 2.04 and 2.16 Å; H at 1.65 Å; nearest metal Zn at 2.76 Å", "from_the_defect_Å": 1.65, "in_the_perfect_film": "O at 1.87, 1.94, 2.03 and 2.04 Å; nearest metal Zn at 2.75 Å", "moved_from_there_Å": 0.16, "initial-state_shift_in_r²SCAN_eV": 0.57, "of_which_the_change_from_the_perfect_film_eV": 0.66, "shift_with_the_hole_eV": {"r²SCAN": 0.06, "LAK": 0.02, "HSE06": 0.02}}, {"line": "Ga 2p of atom 12", "is": "a metal with a share of the trapped electrons", "neighbours": "O at 1.89, 1.91 and 1.94 Å; nearest metal Zn at 2.56 Å", "from_the_defect_Å": 1.51, "in_the_perfect_film": "O at 1.82, 1.84, 1.84 and 1.86 Å; nearest metal Zn at 2.93 Å", "moved_from_there_Å": 0.34, "s_electrons_gained_in_r²SCAN": 0.1, "initial-state_shift_in_r²SCAN_eV": 0.26, "of_which_the_change_from_the_perfect_film_eV": 0.19, "shift_with_the_hole_eV": {"r²SCAN": -0.3, "LAK": -0.3, "HSE06": -0.31}}, {"line": "Zn 2p of atom 68", "is": "a metal with a share of the trapped electrons", "neighbours": "O at 1.98, 2.04 and 2.13 Å; nearest metal Ga at 2.56 Å", "from_the_defect_Å": 1.64, "in_the_perfect_film": "O at 1.90, 1.93, 2.01 and 2.03 Å; nearest metal Zn at 2.84 Å", "moved_from_there_Å": 0.27, "s_electrons_gained_in_r²SCAN": 0.05, "initial-state_shift_in_r²SCAN_eV": 0.7, "of_which_the_change_from_the_perfect_film_eV": 0.89, "shift_with_the_hole_eV": {"r²SCAN": 0.17, "LAK": 0.15, "HSE06": 0.13}}], "other_atoms_within_4_Å": {"columns": "the atom (and its neighbours), its distance from the defect in Å, its initial-state shift in r²SCAN, and the change in that from the perfect film, in eV", "rows": ["Zn 46 (4 O and 1 H, was 4 O) 1.89 0.21 -0.11", "Zn 58 (4 O) 2.45 -0.36 0.05", "O 153 (Zn4) 2.49 -0.52 -0.16", "Zn 35 (5 O) 2.56 -0.33 -0.04", "O 89 (GaZn3) 2.71 -0.60 -0.22", "O 111 (Zn4) 2.79 -0.51 -0.05", "O 77 (InGaZn2) 2.82 0.50 -0.24", "O 138 (GaZn3) 2.84 0.22 -0.20", "O 112 (GaZn3) 2.94 0.28 0.02", "O 86 (Ga2Zn) 2.97 -0.13 -0.27", "O 116 (InGaZn2) 3.02 0.25 -0.24", "O 73 (InGaZn2) 3.16 -0.29 0.04", "O 141 (Zn4) 3.17 -0.28 0.05", "Ga 18 (4 O) 3.32 -0.10 -0.04", "Zn 63 (4 O) 3.35 0.24 0.03", "Zn 49 (4 O) 3.37 -0.10 0.00", "Zn 48 (4 O) 3.38 0.22 -0.29", "O 106 (Zn4) 3.41 -0.15 -0.16", "Zn 42 (4 O) 3.61 -0.31 -0.04", "O 134 (InZn2) 3.62 -0.64 -0.02", "Zn 52 (5 O) 3.73 -0.49 0.04", "O 79 (Zn4) 3.84 -0.04 -0.03", "O 117 (InGaZn) 3.84 -0.27 -0.06", "O 154 (InZn3) 3.94 0.01 -0.16", "Zn 66 (4 O) 4.00 -0.20 -0.01"]}, "initial-state_shifts_in_r²SCAN_of_the_cell's_83_O": {"mean_change_from_the_perfect_film_of_the_16_within_4_Å_eV": -0.14, "greatest_eV": {"here": 0.76, "at_the_same_sites_in_the_perfect_film": 0.78}, "number_over_+0.8_eV": {"here": 0, "at_the_same_sites_in_the_perfect_film": 0}}, "rough_addition_to_the_shifts_beside_the_defect_if_it_were_alone,_with_no_background_or_free_carriers,_as_a_point_charge_in_the_film's_calculated_static_permittivity_eV": -0.22, "mean_seconds_for_one_hole_on_16_vCPUs,_with_the_last_two_starting_from_r²SCAN's_orbitals": {"the start in PBEsol": 247, "r²SCAN": 404, "LAK": 367, "HSE06": 2207}, "run_times": ["r²SCAN ground state, with core levels and field gradients, in VASP, 2 runs (156 atoms): 456 to 659 s each on 16 vCPUs (AMD EPYC).", "single points with a core hole in r²SCAN, then LAK, then HSE06, in VASP, 4 runs (156 atoms): 2,331 to 4,644 s each on 16 vCPUs (AMD EPYC, Intel Xeon).", "LAK ground state, with core levels and field gradients, in VASP (156 atoms): 753 s on 16 vCPUs (AMD EPYC).", "HSE06 ground state, with core levels and field gradients, in VASP (156 atoms): 2,412 s on 16 vCPUs (AMD EPYC)."]}